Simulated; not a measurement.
{"film": "amorphous In–Ga–Zn oxide (In:Ga:Zn = 1:3:2)", "defect": "one or two trapped holes", "series": "Trapped holes in amorphous In–Ga–Zn oxide (In:Ga:Zn = 1:3:2), from site to site", "method": "Plane-wave PAW DFT in our DFT code, at the one k-point (¼, ¼, ¼) and at the film's own fixed lattice. r²SCAN found the structures, with the middle of a smooth cutoff at 330 eV in the searches and then at 540 eV. HSE06, DD-PBE0 and HISS are single points at those structures, at 510 eV. DD-PBE0 has 1/ε∞ = 0.294 of exact exchange, by the film's calculated ε∞, and HISS is a double range-separated hybrid. An even number of electrons was relaxed without spin, and then tested for a lower magnetic state in r²SCAN, but not in the hybrids. \"HSE06, relaxed\" is no single point, but has each structure converged again in HSE06. At each charge DFT relaxed starting structures about the site. Where a first round of those gave a form of the wanted sort, with an even number of electrons, a learned potential proposed more. The lowest form of that sort was taken, which needn't be the lowest in the cell. Where hops were searched, it then settled, step by step, into any lower minimum that it reaches with its charge kept, either over less than 0.2 eV or, if that minimum is no hop away, by a way no higher than its lowest hop. The film wasn't annealed about it. No atom comes or goes, and charge 0 is the perfect film. At +2 two O are bonded, as a peroxide. The first starts lay within about 3.5 Å of the chosen O, and were followed wherever they relaxed to. At +1 one hole is trapped, within 4.2 Å of the chosen O, and may lie on other atoms. A single hole counts as trapped if two atoms have at least 0.45 of its spin in r²SCAN, by Hirshfeld's moments. r²SCAN tends to spread a hole, and to distort the film too little about it. It may find none where a hybrid would, and the hybrids' single points may bind one too weakly. That, or a missed form, would make the correlation energy U too low. So a hole was also relaxed in HSE06 directly, with the metals pushed back from one O near the defect, and the spin set there. It began from r²SCAN's lowest minimum, or from the form with no hole, and r²SCAN's starts may include its result. In \"HSE06, relaxed\", levels and comparisons between sites take the lower of the two forms, unless that hole went over 4.2 Å away. Where it's over 0.1 eV the lower, those comparisons leave out the other methods' values that involve this charge, as a film's means always do. They leave out those values in every method where HSE06's hole didn't stay at the defect, and r²SCAN's lies over 0.2 eV above one that spread or went elsewhere. A formation energy has the Fermi level at the same method's conduction edge and has Kumagai and Oba's correction for a charge's images. A level (q/q′) is the Fermi level at which those charges' lowest forms tie. Unless they say otherwise, levels are counted from the same method's conduction edge in the perfect cell, with its atoms at rest, so a positive one is in the band. The valence edge is that cell's highest filled level, and a level under it means that the holes would rather be in the band. Two charges' forms may lie at different places, and what is calculated from both then includes the energy of that move. The edges are from a 2×2×2 mesh through Γ. Electrons that spread over more than a quarter of the atoms are the band's, and give no value. Atoms' charges and spins, lengths and harmonic wavenumbers are r²SCAN's, the last with all but the defect's own atoms held. A free energy adds the ideal gases, those atoms' modes and an O₂'s spin states, less the chosen O's three modes for each O of the film that those atoms include or replace, and no other change in the film's vibrations or edges. To see whether the glass itself had relaxed, each of r²SCAN's forms was undone and relaxed, which can miss a gain. A form one hop away wasn't, and may include one. It's the end of a hop that was recorded, and others may end lower. In, Ga and Zn count as bonded to O, F or N within 2.65, 2.35 and 2.5 Å, and to Cl within 0.35 more. Two anions are bonded within 2.1 Å, or 2.3 with Cl. A metal's count of O leaves out an added O₂. Its bond to O is broken or made if it passes that length by 0.15 Å on both sides. Coordinates are in Å from the middle of the defect's anions, or from the O that has most of a lone hole, as are a form's distances to the chosen site and to other forms. The film's change leaves out any atom that is added or taken out, with its bonds.", "film's_making": "The film is modelled by 8 cubic, periodic and stoichiometric cells of 168 atoms, with no surface and no hydrogen of their own. A learned potential cooled each from a melt, at 10 K/ps from 1,900 to 700 K, at no pressure. r²SCAN relaxed the cells to zero pressure, though a cube keeps a shear stress of about 1 GPa, and aged them: it put a vacancy (neutral, and +2) or a proton at each O, or a hydride beside each metal atom, relaxed, undid that and relaxed again, and kept any form that was over 0.04 eV lower with no O–O or metal–metal bond. A wider search can still find lower ones. A sputtered or ALD film isn't made so, and its structure may differ.", "known_errors": "At 30 sites of ten such defects in three compositions, r²SCAN's search was repeated with up to twice the starts and other random shakes. Of their 55 forms, 51 kept their energy within 0.05 eV. The other four differed by 0.3 to 0.5 eV (20 to 35% of r²SCAN's mean gap), two each way, so a search can miss a lower form. In cells four times as large, relaxed again in r²SCAN at the lower cutoff and with no new search, 55 formation energies moved by 0.13 eV, and 39 levels by 0.12 (root mean squares; both about 9% of that gap). Those of charged added O, of two holes and of two trapped electrons moved by up to 0.5. One lone hole spread further there. At the same structures, 16 r²SCAN levels differed in VASP by 0.04 eV, and 47 formation energies by 0.08 (root mean squares; 3 and 6% of that gap). From each method's conduction edge, 27 two-electron levels of added O, and of N, F or Cl in an O's place, lay on average 0.60 eV higher in r²SCAN than in the RPA with G₀W₀'s edge, and 0.42 higher in HSE06 (20 and 14% of G₀W₀'s gap). DD-PBE0's and HISS's differed from the RPA's by 2 and 4% of it (root mean squares).", "lab_check": "No energy or level of this defect in an amorphous film was compared with a measurement, so those and their trends with composition are unchecked. We found no sound measured energy of a peroxide of In, Ga or Zn. In crystals, the enthalpies of making Li₂O₂, SrO₂ and BaO₂ from their metals' oxides and O₂ were compared with measured ones, at 298 K and with r²SCAN's harmonic modes. HSE06's were too high by 0.29 eV for each added O (a root mean square; 49% of their size), which misses our bar of 0.2 eV, DD-PBE0's by 49%, HISS's by 41% and r²SCAN's by 27%. HSE06's changes between metals were off by 17% of the measured changes, within our bar of 50%. In crystalline β-Ga₂O₃ a spin resonance is put down to a hole that traps itself on one O, though that is disputed. r²SCAN's search found none there, which is a miss. HSE06's direct relaxation was added after that, and so doesn't count, but traps one, with its level 0.14 eV (3% of the gap) over the valence edge. HSE06's gap of amorphous InGaZnO₄ is 21% under measured ones, and DD-PBE0's and HISS's are 8 to 9% over.", "cell": {"atoms": "In12 Ga36 Zn24 O96", "side_Å": 12.84, "film's_density_g/cm³": 5.48}, "site": "cell 8, site 130, an O that was chosen for having the largest share of its cell's highest filled level in r²SCAN", "that_O_in_the_perfect_film": {"its_metals_(and_how_many_O_each_has)": "Zn at 1.89 Å (4 O), Zn at 1.98 Å (4 O), In at 2.04 Å (5 O)", "Bader_charge_e": -1.26, "electron's_potential_energy_over_the_mean_at_O_eV": 1.05, "atoms_within_3.5_Å_of_it_xyz": "O 0.00 0.00 0.00; Zn -1.12 0.12 1.51; Zn 0.81 1.69 -0.65; In 0.31 -1.73 -1.03; O -1.87 1.95 0.91; O -0.64 2.04 -1.94; O 1.33 -0.64 -2.53; O 1.80 -2.33 0.38; Ga -1.21 0.50 -2.73; O -1.38 -1.42 -2.48; O -0.69 -2.53 1.84; O -0.06 0.48 3.17; O 2.73 1.56 -1.07; O -2.81 -2.04 -0.10"}, "cell's_gap_eV": {"r²SCAN": 1.59, "HSE06": 2.72, "DD-PBE0": 3.86, "HISS": 3.68, "HSE06, relaxed": 2.79}, "calculated_static_permittivity_in_the_correction": 11.3, "charges": [{"charge": "+2", "starting_structures": "58, of which 2 shared their charge with a band, or had no bond to hold it", "it_is": "a peroxide ion", "bonds": ["O–O at 1.485 Å"], "its_anions": [{"atom": "O", "its_metals_(and_how_many_O_each_has)": "Zn at 1.96 Å (4 O), In at 2.19 Å (5 O)", "Bader_charge_e": -0.66}, {"atom": "O", "its_metals_(and_how_many_O_each_has)": "Ga at 1.96 Å (4 O), Zn at 2.28 Å (4 O), In at 2.30 Å (6 O)", "Bader_charge_e": -0.73}], "from_the_chosen_site_Å": 2.36, "film's_change": {"furthest_move": "O by 1.66 Å", "move_over_0.5_Å": "3 O, 1 Zn and 2 Ga", "bonds_broken": "1 In–O, 1 Ga–O and 2 Zn–O", "bonds_made": "2 Ga–O and 2 Zn–O"}, "atoms_within_3.5_Å_xyz": "O 0.62 0.40 0.06; O -0.62 -0.40 -0.06; Ga -1.82 -0.25 1.48; Zn 0.66 1.61 1.60; In 2.19 -0.51 -1.15; Zn -0.04 -2.52 0.55; In -1.55 0.08 -2.11; O 0.54 -0.15 -2.60; O 1.31 -1.78 1.73; O -1.17 1.19 2.39; O -1.33 -1.95 2.03; O -0.95 2.17 -2.21; O 0.05 3.31 0.87; Ga 0.87 1.79 -2.81", "its_own_atoms'_wavenumbers_cm⁻¹": [854, 578, 460, 288, 266, 218], "formation_energy_eV": {"r²SCAN": 3.27, "HSE06": 3.66, "DD-PBE0": 4.61, "HISS": 4.52, "HSE06, relaxed": 3.69}, "of_which_the_images'_correction_in_r²SCAN_eV": 0.52}, {"charge": "+1", "starting_structures": "11", "atoms_with_at_least_0.1_of_the_hole's_spin": [{"atom": "O", "its_metals_(and_how_many_O_each_has)": "Zn at 1.87 Å (4 O), In at 2.07 Å (5 O)", "Bader_charge_e": -0.82, "spin": 0.71}, {"atom": "O", "its_metals_(and_how_many_O_each_has)": "Ga at 1.83 Å (4 O), Zn at 1.99 Å (4 O), In at 2.10 Å (6 O)", "Bader_charge_e": -1.2, "spin": 0.18, "from_the_first_Å": 2.41}], "from_the_chosen_site_Å": 1.01, "film's_change": {"furthest_move": "O by 1.05 Å", "move_over_0.5_Å": "3 O, 1 Zn and 2 Ga", "bonds_broken": "1 In–O, 1 Ga–O and 2 Zn–O", "bonds_made": "2 Ga–O and 1 Zn–O"}, "atoms_within_3.5_Å_xyz": "O 0.00 0.00 0.00; Zn -0.39 0.77 1.66; In 1.17 -1.34 -1.05; O -1.97 -1.39 -0.03; O -0.52 -1.00 -2.50; Ga -0.22 0.93 -2.65; O -1.03 2.52 0.98; O 0.30 2.42 -1.75; O 0.22 -2.52 1.80; O 2.64 -1.72 0.41; O -2.04 1.33 -2.08; O 2.08 -0.03 -2.44; O -2.23 0.36 2.46; In -2.63 -0.77 -1.92; Zn -1.19 -3.14 0.54; O 0.83 1.10 3.12; Ga -2.92 -1.07 1.50", "formation_energy_eV": {"r²SCAN": 1.54, "HSE06": 1.86, "DD-PBE0": 2.29, "HISS": 2.18, "HSE06, relaxed": 1.86}, "of_which_the_images'_correction_in_r²SCAN_eV": 0.12, "the_hole_as_it_relaxed_in_HSE06_directly,_with_that_method's_lengths_and_spins": {"atoms_with_at_least_0.1_of_the_hole's_spin": [{"atom": "O", "its_metals_(and_how_many_O_each_has)": "Zn at 1.89 Å (4 O), In at 2.07 Å (5 O)", "spin": 0.82}, {"atom": "O", "its_metals_(and_how_many_O_each_has)": "Ga at 1.82 Å (4 O), Zn at 1.98 Å (4 O), In at 2.08 Å (6 O)", "spin": 0.11, "from_the_first_Å": 2.48}], "from_the_chosen_site_Å": 0.94, "from_the_other_charges'_forms_Å": {"+2": 1.4}, "film's_change": {"furthest_move": "O by 1.02 Å", "move_over_0.5_Å": "3 O, 1 Zn and 2 Ga", "bonds_broken": "1 In–O, 1 Ga–O and 2 Zn–O", "bonds_made": "2 Ga–O and 2 Zn–O"}, "formation_energy_eV": {"HSE06, relaxed": 1.86}}}], "between_the_charges'_forms_in_r²SCAN_Å": {"+2 and +1": 1.3}, "levels_from_the_conduction_edge_eV": {"(+2/0)": {"r²SCAN": -1.64, "HSE06": -1.83, "DD-PBE0": -2.3, "HISS": -2.26, "HSE06, relaxed": -1.85}, "(+2/+1)": {"r²SCAN": -1.73, "HSE06": -1.8, "DD-PBE0": -2.32, "HISS": -2.34, "HSE06, relaxed": -1.83}, "(+1/0)": {"r²SCAN": -1.54, "HSE06": -1.86, "DD-PBE0": -2.29, "HISS": -2.18, "HSE06, relaxed": -1.86}}, "those_levels_over_the_valence_edge_eV": {"(+2/0)": {"r²SCAN": -0.05, "HSE06": 0.9, "DD-PBE0": 1.56, "HISS": 1.42, "HSE06, relaxed": 0.94}, "(+2/+1)": {"r²SCAN": -0.14, "HSE06": 0.92, "DD-PBE0": 1.54, "HISS": 1.34, "HSE06, relaxed": 0.96}, "(+1/0)": {"r²SCAN": 0.05, "HSE06": 0.87, "DD-PBE0": 1.57, "HISS": 1.5, "HSE06, relaxed": 0.93}}, "correlation_energy_U,_the_second_electron's_level_less_the_first's_eV": {"r²SCAN": 0.2, "HSE06": -0.05, "DD-PBE0": 0.03, "HISS": 0.17, "HSE06, relaxed": -0.03}, "notes": ["In r²SCAN the level (+2/0) is under the valence edge, so that charge's holes would rather be in the band.", "In r²SCAN the level (+2/+1) is under the valence edge, so that charge's holes would rather be in the band."], "note_on_the_runs": "A run of rough relaxations has up to four, with the time of all and the steps of the longest.", "run_times": ["rough r²SCAN relaxations of a search, in our DFT code, 35 runs (168 atoms): 107 to 1,459 s each on 4 vCPUs (AMD EPYC, Intel Xeon).", "relaxations with a learned potential, and not DFT (168 atoms): 7 s on one shared H100.", "r²SCAN relaxation and single point, in our DFT code, 5 runs (168 atoms): 160 to 522 s each on 8 vCPUs (AMD EPYC, Intel Xeon).", "single points in HSE06, DD-PBE0, HISS, with the search for lower states, in our DFT code, 2 runs (168 atoms): 40 to 151 s each on one H100.", "HSE06 relaxation and single point, in our DFT code, 3 runs (168 atoms): 33 to 53 s each on one H100.", "r²SCAN force constants by finite differences, in our DFT code, 2 runs (168 atoms): 167 to 703 s each on 8 vCPUs (AMD EPYC, Intel Xeon).", "rough r²SCAN relaxations of a search, in our DFT code (168 atoms): 57 s on 8 vCPUs (Intel Xeon).", "single points in HSE06, DD-PBE0, HISS, with the search for lower states, in our DFT code (168 atoms): 42 s on one H200.", "HSE06 relaxation and single point, in our DFT code (168 atoms): 28 s on one H200.", "single points in r²SCAN, HSE06, DD-PBE0, HISS, with the search for lower states, in our DFT code (168 atoms): 141 s on one H200.", "single points in HSE06, with the search for lower states, in our DFT code (168 atoms): 35 s on one H200."]}